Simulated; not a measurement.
{"formula": "Dy2Au2In", "space_group": "P4/mbm", "property": "orbital make-up of the electronic states", "method": {"name": "r²SCAN, with Löwdin's projections of the states", "program": "our DFT code", "known_error": "In our tests on 61 crystals, our DFT code and VASP agreed within 0.05 eV on a centre and 1 point on a share nine times in ten, but another choice of orbitals often changes a share by 10 to 60% of itself, and typically moves a centre by 0.1 eV, or by 0.3 for an early metal's d and 0.7 for a metal's p."}, "notes": ["Our DFT code projects the states on free atoms' orbitals, made orthogonal by Löwdin's method, and our own script averages over energy, so counts and shares are approximate.", "A shell's centre is the mean energy of the middle 80% of its filled states, over all its element's atoms, and its marks are the means around their 10% and 90% points. Its count includes its share of the bonds, so a formally empty shell has one too.", "Energies are from the Fermi level, and states are counted down to −12 eV, or −17 for Dy 5d, In 5s and In 5p. A shell may have gaps between its marks, so its centre is a mean and needn't be a level. Weight in a distant band can pull a mark far out, and the centre too.", "Densities of states are of both spins, and are converged to about 5%, except beside narrow peaks and in dips. Those at the Fermi level are averaged over about 0.1 eV, so beside a steep edge they take in its tail.", "The rest of the states lies in shells that aren't named, such as most elements' outer s, or in no orbital, as between the atoms. Most metals' empty p shells aren't projected on, so their neighbours' counts and shares take in part of that weight.", "The d shell of Dy is wide enough to take in part of the neighbours' states, so its weight in the filled states and at the Fermi level can be too high.", "These states are calculated without spin–orbit coupling, which would split Au 5d and In 5p.", "The remaining notes are on the crystal's structure and ground state.", "Dy is calculated as trivalent, with its 4f electrons held in the core, so their moment and levels are left out. Its PAW file is pslibrary's, regenerated with an added f projector that was set by agreement with VASP.", "The ground state's values with spin–orbit coupling are our DFT code's without it, plus the changes that VASP finds in r²SCAN, since our DFT code can't add it with our PAW files that hold 4f electrons in the core."], "values": {"filled_shells": {"Dy 5d": {"electrons_per_atom": 2.2, "centre_eV": -2.71, "lower_mark_eV": -6.2, "upper_mark_eV": -0.2}, "Au 5d": {"electrons_per_atom": 9.5, "centre_eV": -5.25, "lower_mark_eV": -6.1, "upper_mark_eV": -4.3}, "In 5s": {"electrons_per_atom": 1.2, "centre_eV": -5.58, "lower_mark_eV": -7.5, "upper_mark_eV": -2.3}, "In 5p": {"electrons_per_atom": 2.4, "centre_eV": -2.31, "lower_mark_eV": -5.8, "upper_mark_eV": -0.4}}, "states_at_the_fermi_level_per_eV_per_atom": 0.62, "mean_states_per_eV_per_atom_in_ranges_from_the_fermi_level": {"−1.5 to 0 eV": 0.54, "−0.3 to 0 eV": 0.62, "0 to 0.3 eV": 0.46, "0 to 1.5 eV": 0.51}, "shares_at_the_fermi_level_percent": {"Dy 5d": 56, "In 5p": 15, "Au 5d": 5, "In 5s": 1, "the rest": 23}, "states_at_the_fermi_level_per_eV_per_atom_of_its_element": {"Dy 5d": 0.87, "Au 5d": 0.07, "In 5s": 0.039, "In 5p": 0.48}}, "structure": {"cell": {"a": 7.908, "c": 3.7}, "sites": [["Dy", "4g", 0.1694, 0.6694, 0], ["Au", "4h", 0.3714, 0.8714, 0.5], ["In", "2b", 0, 0, 0.5]], "relaxed_in": "r²SCAN", "starting_structure": "a measured one from the Crystallography Open Database"}, "ground_state": {"method": "r²SCAN", "program": "our DFT code", "energy_above_hull_meV_per_atom": 0, "magnetic_order_without_4f_moments": "none"}, "notes_on_the_results": {"notes": ["Within 1.5 eV of the Fermi level the density of states, per eV and atom and averaged over about 0.1 eV, is highest (0.91) at +1.45 eV. Within 1.5 eV of the Fermi level it is lowest (0.33) at the lower end of that range."]}, "run_times": {"this_property": ["Our DFT code, r²SCAN single point with density of states (10 atoms, 250 k-points, 1,458-point k-mesh for the density of states): 22 s on 16 vCPUs (AMD EPYC)."]}}